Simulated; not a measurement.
{"formula": "ScMgNb", "space_group": "P4/nmm", "property": "relaxed structure and formation energy", "method": {"name": "r²SCAN", "program": "dft", "known_error": "On alloys and other crystals with few anions or none in our tests, it missed measured formation enthalpies by 0.05 eV per atom and volumes by 1.5% on average. Its competing phases and elements may have used any of our builds. Put on one zero, their energies agreed within 0.13 meV per atom in nine of ten, but about one magnetic run in fifty ended in another state."}, "notes": ["A learned potential took the relaxation's first steps, and DFT finished it. No distortion of lower symmetry was looked for, except any that an order of spins or orbitals brings, so the crystal may be unstable against one.", "The hull is built from a list of measured and predicted phases of these elements, in the same method. Most of those were relaxed by a learned potential and then loosely by DFT, which in a few left the potential's cell as it was.", "In our tests the cohesive energies of 22 transition metals missed by 0.4 eV per atom on average, and a compound carries its elements' errors in proportion.", "The states at the Fermi level are averaged over about 0.1 eV.", "Our list of phases has no other structure of this formula, so none was compared."], "values": {"formation_energy_eV_per_atom": 0.0, "energy_above_hull_meV_per_atom": 26, "cohesive_energy_eV_per_atom": 4.06, "band_gap_eV": 0.0, "states_at_fermi_level_per_eV_per_atom": 0.7, "unenhanced_sommerfeld_coefficient_mJ_per_K2_per_mol_of_atoms": 1.64, "density_g_per_cm3": 4.14, "volume_Å3_per_atom": 21.68, "magnetic_order": "none", "dimensions_of_bonding": 3, "is_polar": false, "nearest_neighbours_Å": {"Nb–Nb": 2.76, "Sc–Nb": 3.02, "Mg–Mg": 3.06}, "neighbours": {"Sc": "5 Nb (4 at 3.02 and 1 at 3.12 Å), 4 Mg at 3.23 Å and 4 Sc at 3.43 Å", "Mg": "8 Mg (4 at 3.06 and 4 at 3.43 Å) and 4 Sc at 3.23 Å", "Nb": "8 Nb (4 at 2.76 and 4 at 3.43 Å) and 5 Sc (4 at 3.02 and 1 at 3.12 Å)"}, "shortest_distances_of_other_pairs_Å": {"Mg–Nb": 3.94}, "lowest_mixture_of_other_formulas": [{"formula": "ScMg", "space_group": "Pm-3m", "share_of_atoms": 0.667, "formation_energy_eV_per_atom": -0.039, "structure_is_from": "the Materials Project"}, {"formula": "Nb", "share_of_atoms": 0.333}], "energy_above_that_mixture_meV_per_atom": 26}, "structure": {"origin_choice": 2, "cell": {"a": 3.427, "c": 11.072}, "sites": [["Sc", "2c", 0.25, 0.25, 0.2219], ["Mg", "2c", 0.25, 0.25, 0.5846], ["Nb", "2c", 0.25, 0.25, 0.9401]], "relaxed_in": "r²SCAN", "before_relaxation": {"source": "a calculated one from the Alexandria database", "space_group": "P4/nmm", "origin_choice": 2, "cell": {"a": 3.421, "c": 11.166}, "sites": [["Sc", "2c", 0.25, 0.25, 0.2208], ["Mg", "2c", 0.25, 0.25, 0.5857], ["Nb", "2c", 0.25, 0.25, 0.9389]]}}, "notes_on_the_results": {"notes": ["The formation energy is relative to hcp Sc (ferromagnetic in r²SCAN, unlike the real metal; the moments lower that metal by about 40 meV per Sc atom), hcp Mg and bcc Nb.", "No lower state came from starting with parallel or opposed spins."]}, "run_times": {"relaxation_and_ground_state": ["The learned potential PET-MAD, first guess at the structure, which DFT may not use (6 atoms): 14 s on 4 vCPUs (AMD EPYC).", "r²SCAN single point, 10 runs: from 7 s (6 atoms, 256 k-points, light settings) to 23 s (12 atoms, 128 k-points, spin-polarised, light settings) on 4 vCPUs (AMD EPYC), summing to 2.2 min.", "r²SCAN single point (12 atoms, 128 k-points, spin-polarised, light settings): 11 s on 16 vCPUs (AMD EPYC).", "r²SCAN relaxation (6 atoms, 288 k-points, 5 steps): 15 s on 4 vCPUs (AMD EPYC).", "r²SCAN relaxation (6 atoms, 726 k-points, 5 steps): 10 s on 16 vCPUs (AMD EPYC).", "r²SCAN single point with band energies (6 atoms, 384 k-points, bands at 175 k-points): 12 s on 4 vCPUs (AMD EPYC).", "Together these used 17 vCPU-minutes."]}}